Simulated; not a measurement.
{"formula": "ScNi", "space_group": "Pm-3m", "property": "relaxed structure and ground state", "method": {"name": "PBEsol", "program": "VASP 6.6.1", "in_general": "The crystal is relaxed with density functional theory in VASP, a plane-wave PAW code, using PBEsol, a GGA functional, with spin. DFT starts from a learned potential's guess (PET-MAD or PET-OMat) where that lies near the starting structure, and from the starting structure too where the guess goes far. A few collinear magnetic orders are tried wherever a moment survives, and the relaxation keeps the starting symmetry unless such an order lowers it. All this is at 0 K, for perfectly ordered crystals, without zero-point energy, spin–orbit coupling, a Hubbard U or long-range dispersion forces. VASP gives the energies, forces and stresses, and our own optimiser moves the atoms and the cell, with the stress corrected for the finite cutoff."}, "values": {"volume_Å3_per_atom": 15.22, "density_g_per_cm3": 5.65, "formation_energy_eV_per_atom": -0.506, "band_gap_eV": 0.0, "magnetic_order": "none"}, "structure": {"cell": {"a": 3.122}, "sites": [["Sc", "1a", 0, 0, 0], ["Ni", "1b", 0.5, 0.5, 0.5]], "relaxed_in": "PBEsol", "starting_structure": "a measured one from the Crystallography Open Database", "before_relaxation": {"space_group": "Pm-3m", "cell": {"a": 3.171}, "sites": [["Sc", "1a", 0, 0, 0], ["Ni", "1b", 0.5, 0.5, 0.5]]}}, "measured": ["Measured at an unlisted temperature: a = 3.171 Å (Transactions of the Metallurgical Society of AIME 224, 1082, 1962; COD 1523178). The relaxed volume is 4.6% smaller."], "notes_on_the_results": {"notes": ["Relaxed ScNi: space group Pm-3m, 2 atoms in the primitive cell, 15.22 Å³ per atom, 5.65 g/cm³", "Neighbours: Sc has 8 Ni at 2.70 Å and 6 Sc at 3.12 Å. Ni has 8 Sc at 2.70 Å and 6 Ni at 3.12 Å.", "Formation energy: −0.506 eV per atom, from hcp Sc (space group P6_3/mmc) and ferromagnetic fcc Ni (space group Fm-3m).", "Magnetism: no moments. No lower state came from starting with parallel or opposed spins.", "Band gap (PBEsol): none, so it is a metal. The density of states at the Fermi level, averaged over about 0.1 eV, is 0.66 per eV per atom."]}, "run_times": {"this_calculation": ["VASP, PBEsol single point, 9 runs (light settings): from 6 s (2 atoms, 1,372 k-points) to 74 s (2 atoms, 128 k-points, spin-polarised) on 16 vCPUs, summing to 4.2 min.", "The learned potential PET-OMat, finite-difference Hessian to precondition DFT's relaxation, 2 runs (2 atoms): 6 to 8 s each on 4 vCPUs (AMD EPYC).", "VASP, PBEsol relaxation, 2 runs (2 atoms, 3 steps): 34 s (1,458 k-points) and 49 s (3,456 k-points) on 16 vCPUs (AMD EPYC).", "VASP, PBEsol single point with band energies (2 atoms, 1,458 k-points, bands at 140 k-points): 17 s on 16 vCPUs (Intel Xeon).", "Together these used 95 vCPU-minutes."]}}